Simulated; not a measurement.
{"formula": "CuV2S4", "space_group": "Fd-3m", "property": "band gap", "method": {"name": "HSE06, without phonons or spin–orbit coupling", "program": "dft", "known_error": "In our tests HSE06 left no gap in two magnets that are measured to have one of about 1 eV or more."}, "notes": ["The calculation keeps the crystal's symmetry, so it could miss a gap that needs orbitals or charges to order, or atoms to pair.", "The remaining notes are on the crystal's structure and ground state.", "A real form can lie above another if it is made at high pressure or temperature. DFT can also misrank two forms, as r²SCAN puts rutile above anatase, and hcp Co above bcc.", "Without a U, r²SCAN can turn an insulating sulfide or selenide with moments into a metal, as r²SCAN did GaV₄S₈ in our tests, though most such metals had no gap in HSE06 either.", "r²SCAN can give a metal moments that are too large, or that the real one lacks, and can choose the wrong order."], "caution": "Some of these results are doubtful; see the notes after them.", "structure": {"origin_choice": 2, "cell": {"a": 9.857}, "sites": [["Cu", "8a", 0.125, 0.125, 0.125], ["V", "16d", 0.5, 0.5, 0.5], ["S", "32e", 0.2557, 0.2557, 0.2557]], "relaxed_in": "r²SCAN", "starting_structure": "a calculated one from the Materials Project"}, "values": {"band_gap_eV": 0.0}, "measured": ["Measured: band gap 0 eV (spinel, a metal, no gap)."], "ground_state": {"method": "r²SCAN", "program": "dft", "energy_above_hull_meV_per_atom": 20, "band_gap_eV": 0.0, "magnetic_order": "ferromagnetic"}, "notes_on_the_results": {"notes": ["It isn't counted as a half-metal in HSE06: the minority spin has a gap of 0.99 eV, but the Fermi level lies at or beyond its lower edge.", "HSE06's state is the lower of two that were found with the d or f orbitals filled differently, by 25 meV per atom.", "The remaining notes are on the crystal's structure and ground state.", "Another structure of this formula, one from the Materials Project in space group F-43m, lies 7 meV per atom below the crystal.", "The V ions lie on a symmetry axis and, by a rough count from the net moment, may have their d level partly filled, and no run started from a Jahn–Teller distortion that alternates from ion to ion. So r²SCAN could have missed a gap that needs such a distortion, or an order of the orbitals or charges."]}, "run_times": {"this_property": ["HSE06 single point with band energies, 2 runs (14 atoms, 4×4×4 k-mesh, bands at 6 k-points, spin-polarised): 3.0 to 9.0 min each on 16 vCPUs (AMD EPYC).", "PBEsol+U single point, 4 runs (14 atoms, 16 k-points, spin-polarised): 5 to 10 s each on 4 vCPUs (AMD EPYC), summing to 29 s.", "PBEsol+U search for the lowest filling of the orbitals (14 atoms, 16 k-points, spin-polarised, light settings): 1.8 min on 4 vCPUs (AMD EPYC).", "Together these used 3.3 vCPU-hours."]}}